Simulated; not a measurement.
{"subject": "Segregation of Sn in place of Si to the (011) twin boundary of NiSi (MnP type)", "series": ["Guests in place of Si at the (011) twin boundary of NiSi (MnP type), in which the guest changes", "Sn in place of Si at the grain boundaries of NiSi (MnP type), in which the boundary changes"], "method": "Plane-wave PAW r²SCAN, at a cutoff of 480 eV, with no spin–orbit coupling, zero-point energy or entropy. The periodic cell has 160 sites and one guest for every 0.66 nm² of the boundary, 8.3 Å from its images. Its size is fixed, and its second boundary, whose atoms are held, is 14.4 Å away. The learned potential PET-MAD proposed forms at the boundary from 20 starts. r²SCAN relaxed 2 of those forms, mostly the likeliest to be lowest. The perfect crystal, in a cell of 96 sites, was searched likewise. Throughout, the perfect crystal included, the guest replaces one Si atom. It may prefer another sort of site, which isn't compared here. A guest beside a vacancy wasn't tried, and a large one may lie lower there. Relaxations ran to 0.015 eV/Å, looser than the program's default, on 6 k-points with a Gaussian smearing of 0.25 eV. Each energy is a single point on 31 k-points, at a smearing of 0.15 eV, with a search for lower electronic states, extrapolated to no smearing. In those the program solves a few k-points and interpolates to the rest, which isn't its default, and the search's trials take a coarser mesh. The other cells' meshes are about as dense. The other methods are such single points on r²SCAN's lowest structures, scaled to their own volume of NiSi: PBEsol (360 eV, lengths × 0.9978) and RPBE (360 eV, lengths × 1.0162). Neighbours are an element's atoms up to 1.25 times as far as its nearest. A segregation energy is a form's energy less that of the guest's lowest form in the perfect crystal, so a negative one means that the boundary binds it. Whether the guest would dissolve or precipitate isn't tested.", "known_errors": "In our tests on 6 cases in conducting compounds, twice the area moved the lowest segregation energy by 0.03 eV on average (3% of the mean size, and at most 0.05 eV), and the change in the work of separation by 0.02 eV on average (2% of the mean size, and at most 0.03 eV). Harder searches on other potentials found a form over 0.05 eV lower, in the bulk or at the boundary, in 1 of 20 random cases, and on the faces in 1 of 20. The wider cells were of NiAl, RuAl and TiN, the searches were in those, ZrN and TaN, and neither had a silicide or an antisite.", "lab_check": "Too few measurements could be compared to pass or fail our segregation energies in conducting compounds. Against the only one, a loosely measured free energy in NiAl, r²SCAN bound the guest too strongly, by 438% of the measured size.", "clean_boundary": {"method": "r²SCAN", "crystal": "MnP type", "disorientation_deg": 62.13, "energy_J_m2": 0.279, "excess_volume_A": 0.04, "work_of_separation_J_m2": 3.16, "roomiest_hole_radius_A": 1.95, "roomiest_hole_radius_in_the_bulk_A": 1.93, "repeat_in_coincidence_cells": 1, "found_by": "A search of 854 trials on interatomic potentials, ranked by the learned PET-MAD, varied the grains' slide, the boundary's number of atoms and its repeat, at the crystal's composition. r²SCAN relaxed the lowest candidates, and this is the lowest of those that ended soundly, or the simplest that ties with it."}, "in_the_perfect_crystal": [{"form": "in place of Si", "r²SCAN": {"site_without_the_guest": {"neighbours": "6 Ni at a mean 2.34 Å and 4 Si at a mean 2.91 Å", "Voronoi_volume_A3": 12.3}, "guest_to_neighbours_A": {"Ni": [2.44, 2.45, 2.45, 2.49, 2.49, 2.53], "Si": [2.78, 2.78, 3.08, 3.15, 3.26, 3.27, 3.36, 3.36, 3.41, 3.41]}, "guest_Voronoi_volume_A3": 14.1, "largest_move_of_the_host_A": 0.18, "guest_Bader_charge_e": 0.6}}], "at_the_boundary": [{"form": "in place of Si, 0.9 Å from the plane", "such_places_per_nm2": 12.05, "r²SCAN": {"site_without_the_guest": {"neighbours": "6 Ni at a mean 2.34 Å and 3 Si at a mean 2.78 Å", "Voronoi_volume_A3": 12.4}, "guest_to_neighbours_A": {"Ni": [2.44, 2.47, 2.5, 2.51, 2.51, 2.53], "Si": [2.78, 2.8, 3.14, 3.22, 3.29, 3.29, 3.33, 3.36, 3.4]}, "guest_Voronoi_volume_A3": 14.6, "largest_move_of_the_host_A": 0.3, "guest_Bader_charge_e": 0.6, "segregation_energy_eV": -0.15}}, {"form": "in place of Si, 2.0 Å from the plane", "such_places_per_nm2": 12.05, "r²SCAN": {"site_without_the_guest": {"neighbours": "6 Ni at a mean 2.33 Å and 3 Si at a mean 2.82 Å", "Voronoi_volume_A3": 12.2}, "guest_to_neighbours_A": {"Ni": [2.4, 2.4, 2.45, 2.5, 2.56, 2.61], "Si": [2.75, 2.89, 3.0, 3.24, 3.28, 3.33, 3.33, 3.34, 3.41]}, "guest_Voronoi_volume_A3": 14.3, "largest_move_of_the_host_A": 0.28, "guest_Bader_charge_e": 0.59, "segregation_energy_eV": 0.01}}], "lowest_form": {"segregation_energy_eV": {"r²SCAN": -0.15, "PBEsol": -0.12, "RPBE": -0.13}, "agreement": "The methods agree on the sign. In r²SCAN, PBEsol and RPBE the boundary binds the guest. They span 0.03 eV, or 20% of the largest."}, "cohesion": {"method": "The cell is parted at the weakest cut that was found for the clean boundary (others may be as weak) by 13 Å of vacuum, with a dipole correction, and relaxed. The change in the work of separation is the guest's energy on the faces less that in its lowest form at the boundary (Rice and Wang's measure), so a positive one strengthens it and a negative one embrittles it. This is ideal brittle parting, with no plasticity, and it matters only as far as the guest gathers there. r²SCAN relaxed 2 of the potential's forms on the faces.", "lab_check": "Too few measurements could be compared to pass or fail our changes to cohesion in conducting compounds. r²SCAN had the right sign for 0 of 2 guests that mechanical tests find to strengthen NiAl's boundaries, or for 2 of 2 with the guest left where the cut finds it. No other compound was checked.", "with_the_guest_in_its_lowest_form_on_or_just_under_either_face": {"form": "in place of Si, 0.7 Å beyond the outermost plane of a face that ends in Si", "r²SCAN": {"site_without_the_guest": {"neighbours": "4 Ni at a mean 2.29 Å and 1 Si at a mean 2.49 Å"}, "guest_off_that_site_A": 0.65, "guest_to_neighbours_A": {"Ni": [2.61, 2.65, 2.71, 2.72], "Si": [2.87, 3.37, 3.43]}, "largest_move_of_the_host_A": 0.09, "guest_Bader_charge_e": 0.42, "change_in_work_function_eV": -0.11, "segregation_energy_eV": -1.69}, "change_in_work_of_separation_eV_per_guest": {"r²SCAN": -1.55, "PBEsol": -1.5, "RPBE": -1.49}, "at_this_coverage": {"r²SCAN": {"J_m2": -0.37, "percent_of_the_clean_work": -11.8}}, "agreement": "The methods agree on the sign. In r²SCAN, PBEsol and RPBE it lowers the work of separation of the boundary. They span 0.06 eV, or 4% of the largest."}, "with_the_guest_left_where_that_cut_finds_it": "the same form"}, "structure": {"about": "The lowest form at the boundary, relaxed in r²SCAN, in Å, from the guest outwards. The boundary is normal to z.", "cell": [[5.111, 6.496, 0.0], [-5.111, 6.496, 0.0], [0.0, 0.0, 28.746]], "atoms": "Sn 0.00 0.00 0.00; Ni 1.67 1.36 1.14; Ni -1.10 0.30 -2.19; Ni -0.98 1.96 1.20; Ni 1.57 -0.30 -1.93; Ni 1.62 -1.42 1.30; Ni -1.03 -2.05 1.07; Si -2.06 -1.62 -0.92; Si -1.92 -0.03 2.04; Si 2.52 1.62 -0.94; Si -2.58 1.68 -0.96; Si -0.10 -1.66 -2.83; Si 0.67 3.22 0.10; Si 0.71 -3.25 0.11; Si 0.62 1.61 -2.88; Si -0.03 -1.54 3.03; Si 0.60 1.71 3.06; Ni -0.94 3.00 -1.69; Si 3.10 -1.58 -0.91; Si 3.28 -0.01 2.03; Ni -3.55 1.26 1.02; Ni 1.60 -2.94 -2.05; Ni -3.56 -1.34 1.03; Ni -0.95 -3.50 -1.64; Ni -3.63 -0.24 -1.68; Ni 1.63 -0.23 3.75; Ni -0.96 0.33 4.13; Ni 1.57 3.52 -2.05; Si 2.44 3.26 2.05; Ni 4.08 0.30 -2.05; Si 2.46 -3.32 2.05; Si 2.52 0.02 -3.90; Si -2.69 -0.01 -3.82; Ni -0.98 4.53 1.04; Ni -0.97 -4.61 1.04; Ni -0.98 1.29 -4.61; Ni -1.04 3.01 3.79; Si 4.99 -0.02 0.07; Ni -3.50 -0.24 3.79; Ni 1.52 -1.95 -4.57; Ni -1.05 -1.37 -4.91; Ni -1.04 -3.47 3.76; Ni 1.53 -2.92 4.12; Si -1.91 3.24 -3.79; Si -1.92 -3.27 -3.77; Si -1.91 -1.60 4.92; Ni 1.61 1.90 -4.96; Si -0.07 4.87 -2.84; Si 0.61 -4.86 -2.83; Si 0.57 -4.82 3.00; Ni 1.53 3.58 4.17; Si 0.63 -0.06 -5.70; Si 2.51 1.64 4.91; Si 0.00 4.93 3.02; Si -2.63 1.64 4.91; Si 0.65 0.00 5.85; Ni 4.17 0.32 4.15; Si 3.19 -1.61 4.91; Ni -3.52 1.88 -4.92; Si -0.09 3.17 -5.71; Si -0.08 -3.29 -5.70; Ni 1.51 4.53 -4.59; Si -0.08 -3.24 5.85; Si -0.08 3.25 5.87; Ni -1.03 1.30 6.65; Ni -0.93 -5.19 -4.61; Ni 1.60 -1.94 6.64; Si -1.92 1.56 -6.68; Ni -0.95 -1.36 6.99; Ni -1.02 5.12 -4.94; Si -4.46 -0.07 -5.71; Si 2.47 -1.69 -6.66; Si -2.64 -1.69 -6.67; Si -4.46 0.01 5.87; Ni 1.53 1.89 6.99; Ni -0.96 -0.39 -7.44; Si 3.21 1.56 -6.68; Ni -3.51 -1.94 6.66; Ni 4.08 1.30 6.65; Ni 1.59 0.20 -7.78; Ni -3.59 1.89 6.99; Ni 1.52 2.86 -7.45; Si 2.48 -0.06 7.76; Si -2.63 -0.06 7.76; Ni -1.03 -3.04 -7.78; Ni 1.52 -3.63 -7.44; Ni 4.15 -0.39 -7.45; Ni -3.52 0.20 -7.78; Ni -1.04 3.45 -7.78; Si -1.91 3.19 7.76; Si -1.90 -3.31 7.76; Si -0.09 1.50 -8.57; Ni -0.95 5.14 6.99; Si 0.65 -1.75 -8.57; Si -0.08 1.57 8.72; Si 0.65 -1.68 8.72; Ni -1.03 -0.38 9.50; Si -1.93 -0.14 -9.52; Si 0.65 4.74 -8.57; Si -0.09 -5.00 -8.57; Ni 1.53 0.21 9.83; Si 0.65 4.81 8.73; Si -0.08 -4.93 8.73; Si 3.18 -0.14 -9.52; Ni 1.60 2.86 9.49; Ni 1.60 -3.63 9.50; Si 2.49 3.11 -9.52; Ni -0.95 -3.04 9.83; Ni 4.08 -0.38 9.50; Si -2.62 3.11 -9.52; Ni 1.52 1.18 -10.28; Ni -0.96 3.45 9.83; Ni -3.58 0.20 9.84; Ni -0.96 -2.07 -10.28; Ni -1.05 1.73 -10.67; Si -1.90 1.50 10.63; Ni 1.62 -1.52 -10.67; Ni -3.59 1.18 -10.28; Si 2.47 -1.74 10.62; Si -2.64 -1.75 10.62; Si 3.21 1.50 10.62; Ni -0.96 4.43 -10.28; Ni -3.49 -1.52 -10.67; Si -0.01 -0.19 -11.39; Si -0.06 -0.14 11.57; Ni -1.05 -4.77 -10.67; Si 0.57 3.06 -11.39; Si 0.57 -3.44 -11.39; Si 0.63 3.11 11.57; Si 0.63 -3.39 11.57; Ni 1.60 1.18 12.34; Ni -1.03 -2.07 12.34; Si -1.87 -1.72 -12.40; Si 2.44 1.53 -12.40; Si -2.67 1.53 -12.40; Ni -0.93 1.73 12.73; Ni -3.51 1.18 12.34; Ni 1.50 -1.52 12.72; Si 3.24 -1.72 -12.40; Si -0.01 6.30 -11.39; Ni -1.03 4.43 12.34; Si -0.06 6.36 11.57; Ni -3.61 -1.52 12.72; Ni -0.99 0.25 -13.35; Ni 1.56 -0.40 -13.35; Si -1.98 -0.19 13.44; Ni -0.93 -4.77 12.72; Ni -0.99 2.85 -13.35; Ni 1.56 -3.00 -13.35; Si 3.13 -0.19 13.44; Ni -3.55 -0.40 -13.35; Ni -0.99 -3.65 -13.35; Ni 1.56 3.50 -13.35; Ni 4.12 0.25 -13.35; Si 2.55 3.06 13.44; Si -2.56 3.06 13.44; Si 0.68 1.53 -14.30; Si -0.12 -1.72 -14.30; Si -0.12 4.77 -14.30; Si 0.68 -4.97 -14.30"}, "run_times": ["relaxations with the learned potential PET-MAD, which propose the guest's sites, 3 runs (96 to 160 atoms): 68 to 145 s each on 16 vCPUs (AMD EPYC).", "r²SCAN relaxation, 6 runs (96 to 160 atoms): 98 to 358 s each on 8 vCPUs (AMD EPYC, Intel Xeon).", "r²SCAN single point, with a search for lower electronic states, in the DFT code, 2 runs (96 atoms): 336 to 513 s each on 8 vCPUs (AMD EPYC).", "PBEsol stresses of the perfect crystal, for its lattice, in the DFT code (8 atoms): 54 s on 16 vCPUs (AMD EPYC).", "PBEsol single point, with a search for lower electronic states, in the DFT code, 2 runs (96 atoms): 165 to 300 s each on 8 vCPUs (AMD EPYC).", "RPBE stresses of the perfect crystal, for its lattice, in the DFT code (8 atoms): 49 s on 16 vCPUs (AMD EPYC).", "RPBE single point, with a search for lower electronic states, in the DFT code, 2 runs (96 atoms): 156 to 304 s each on 8 vCPUs (AMD EPYC).", "r²SCAN single point, with a search for lower electronic states, in the DFT code, 2 runs (160 atoms): 39 to 70 s each on one H200.", "r²SCAN single point, with a search for lower electronic states, in the DFT code, 3 runs (160 atoms): 1,318 to 1,610 s each on 16 vCPUs (Intel Xeon).", "PBEsol single point, with a search for lower electronic states, in the DFT code, 2 runs (160 atoms): 471 to 844 s each on 16 vCPUs (Intel Xeon).", "PBEsol single point, with a search for lower electronic states, in the DFT code, 2 runs (160 atoms): 21 to 27 s each on one H200.", "RPBE single point, with a search for lower electronic states, in the DFT code, 2 runs (160 atoms): 520 to 713 s each on 16 vCPUs (Intel Xeon).", "RPBE single point, with a search for lower electronic states, in the DFT code, 2 runs (160 atoms): 23 to 34 s each on one H200.", "r²SCAN relaxation (160 atoms): 13 s on one H200.", "r²SCAN relaxation, 3 runs (160 atoms): 204 to 742 s each on 16 vCPUs (AMD EPYC, Intel Xeon)."]}